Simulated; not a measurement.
{"formula": "Rb3Li2GaF9", "space_group": "P-3m1", "property": "relaxed structure and formation energy", "method": {"name": "r²SCAN", "program": "dft", "known_error": "On oxides and halides in our tests, it missed measured formation enthalpies by 0.07 eV per atom and volumes by 1% on average. Its competing phases and elements may have used any of our builds. Put on one zero, their energies agreed within 0.13 meV per atom in nine of ten, but about one magnetic run in fifty ended in another state."}, "notes": ["The hull is built from a list of measured and predicted phases of these elements, in the same method. Most of those were relaxed by a learned potential and then loosely by DFT, which in a few left the potential's cell as it was.", "The states at the Fermi level are averaged over about 0.1 eV.", "A label such as Rb1 counts that element's sites, in the structure's order.", "The formation energy is relative to bcc Rb, bcc Li, α-Ga and F₂ molecules.", "Our list of phases has no other structure of this formula, so none was compared.", "r²SCAN can give a metal moments that are too large, or that the real one lacks, and can choose the wrong order."], "caution": "Some of these results are doubtful; see the notes after them.", "structure": {"cell": {"a": 5.705, "c": 7.209}, "sites": [["Rb", "1a", 0, 0, 0], ["Rb", "2d", "1/3", "2/3", 0.3263], ["Li", "2d", "1/3", "2/3", 0.812], ["Ga", "1b", 0, 0, 0.5], ["F", "3e", 0.5, 0, 0], ["F", "6i", 0.1577, 0.8423, 0.6528]], "relaxed_in": "r²SCAN", "before_relaxation": {"source": "a calculated one from the Alexandria database", "space_group": "P-3m1", "cell": {"a": 5.847, "c": 7.31}, "sites": [["Rb", "1a", 0, 0, 0], ["Rb", "2d", "1/3", "2/3", 0.3262], ["Li", "2d", "1/3", "2/3", 0.8287], ["Ga", "1b", 0, 0, 0.5], ["F", "3e", 0.5, 0, 0], ["F", "6i", 0.1564, 0.8436, 0.6532]]}}, "values": {"formation_energy_eV_per_atom": -2.852, "energy_above_hull_meV_per_atom": 44, "cohesive_energy_eV_per_atom": 3.93, "band_gap_eV": 0.0, "states_at_fermi_level_per_eV_per_atom": 0.23, "unenhanced_sommerfeld_coefficient_mJ_per_K2_per_mol_of_atoms": 0.54, "density_g_per_cm3": 4.18, "volume_Å3_per_atom": 13.55, "magnetic_order": "ferromagnetic", "kind_of_order_is_decided_in_this_method": false, "net_moment_μB_per_formula_unit": 1.0, "dimensions_of_bonding": 3, "is_polar": false, "nearest_neighbours_Å": {"Ga–F": 1.91, "Li–F": 2.08, "Rb–F": 2.85}, "neighbours": {"Rb1": "12 F (6 at 2.85 and 6 at 2.95 Å) [RbF₁₂ cuboctahedron]", "Rb2": "12 F (6 at 2.86, 3 at 2.87 and 3 at 2.92 Å) [RbF₁₂ cuboctahedron]", "Li": "6 F (3 at 2.08 and 3 at 2.13 Å) [LiF₆ octahedron, angles 84 to 93°]", "Ga": "6 F at 1.91 Å [GaF₆ octahedron]", "F1": "2 Li at 2.13 Å (180° apart) and 4 Rb (2 at 2.85 and 2 at 2.87 Å)", "F2": "1 Ga at 1.91 Å, 1 Li at 2.08 Å and 4 Rb (2 at 2.86, 1 at 2.92 and 1 at 2.95 Å)"}, "shortest_distances_of_other_pairs_Å": {"Rb–Li": 3.44, "Rb–Ga": 3.52, "Li–Ga": 3.99}, "lowest_mixture_of_other_formulas": [{"formula": "Rb2LiGaF6", "space_group": "R-3m", "share_of_atoms": 0.667, "formation_energy_eV_per_atom": -3.097, "structure_is_from": "the Materials Project"}, {"formula": "RbF2", "space_group": "I4/mmm", "share_of_atoms": 0.2, "formation_energy_eV_per_atom": -2.038, "structure_is_from": "Alexandria"}, {"formula": "LiF", "space_group": "Fm-3m", "share_of_atoms": 0.133, "formation_energy_eV_per_atom": -3.171, "structure_is_from": "the Materials Project"}], "energy_above_that_mixture_meV_per_atom": 44}, "notes_on_the_results": {"notes": ["DFT reaches this structure both by itself and after a learned potential has taken the relaxation's first steps. No distortion of lower symmetry was looked for, except any that an order of spins or orbitals brings, so the crystal may be unstable against one.", "Through its 6 F, Li shares corners with 3 Li (Li–F–Li 180°) and 3 Ga. Through its 6 F, Ga shares corners with 6 Li. That count leaves out Rb.", "The magnetic order is undecided, since the lowest states are too close to rank with confidence.", "Its Fermi level lies about 0.2 eV below a gap of about 7.4 eV, with 1 hole between them for every 15 atoms. The crystal's carriers and moments are those of holes in its anions' p bands. A functional without exact exchange spreads such holes too far, and so can a hybrid on the same symmetric structure. A real crystal would probably trap them, on single anions or in bonds between two, and not be a magnetic metal."]}, "run_times": {"relaxation_and_ground_state": ["The learned potential PET-MAD, first guess at the structure, which DFT may not use (15 atoms): 7 s on 4 vCPUs (AMD EPYC).", "r²SCAN single point, 5 runs (15 atoms): from 6 s (100 k-points, light settings) to 13 s (100 k-points, spin-polarised, light settings) on 4 vCPUs (Intel Xeon), summing to 52 s.", "r²SCAN single point, 9 runs (spin-polarised): from 8 s (15 atoms, 100 k-points, light settings) to 22 s (30 atoms, 72 k-points, light settings) on 16 vCPUs (Intel Xeon), summing to 2.2 min.", "r²SCAN relaxation, 2 runs (15 atoms, spin-polarised): 11 s (100 k-points, 6 steps) and 21 s (243 k-points, 8 steps) on 16 vCPUs (Intel Xeon).", "r²SCAN single point with band energies, 2 runs (15 atoms, 486 k-points, spin-polarised): 11 s (bands at 6 k-points) and 24 s (bands at 131 k-points) on 16 vCPUs.", "Together these used 56 vCPU-minutes."]}}